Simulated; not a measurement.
{"formula": "Ca3Fe4Mo6O24", "space_group": "P-1", "property": "electric field gradients and quadrupole couplings", "method": {"name": "r²SCAN+U (U = 2.5 eV on Fe and 2.7 eV on Mo)", "program": "dft", "known_error": "In our tests on 74 crystals, none a known magnet or with a U, 83 quadrupole couplings lay typically 10% from the measured ones, but small ones can be far off, and in four salts with nearly degenerate d orbitals Fe's Mössbauer splittings were mostly 1.6 to 3 times too large."}, "notes": ["The gradients are for atoms at rest. Vzz is the tensor's principal value of largest size. A coupling is the size of eQVzz/h, for the isotope's tabulated quadrupole moment Q (Stone, IAEA, INDC(NDS)-0833, 2021). A site's number counts its element's sites in the structure's order.", "The gradients are those of the magnetic state, whose order, uneven filling of the orbitals or slight distortion can give a site a gradient or an asymmetry that the structure's symmetry forbids. Where it makes a site's atoms differ, the largest is given. An NQR line leaves out the hyperfine field of that order, which would split it.", "The remaining notes are on the crystal's structure and ground state.", "The gap in r²SCAN+U may be too narrow, but a U on Mo or W can also open a gap in a crystal that is really a metal.", "r²SCAN+U can choose the wrong magnetic order, or give one to a crystal that really has none."], "caution": "Some of these results are doubtful; see the notes after them.", "structure": {"cell": {"a": 7.122, "b": 8.558, "c": 10.458, "alpha": 105.37, "beta": 105.18, "gamma": 106.98}, "sites": [["Ca", "1a", 0, 0, 0], ["Ca", "2i", 0.3322, 0.82, 0.3056], ["Fe", "2i", 0.0268, 0.6989, 0.5067], ["Fe", "2i", 0.3896, 0.4641, 0.1048], ["Mo", "2i", 0.1077, 0.594, 0.8264], ["Mo", "2i", 0.1733, 0.1549, 0.7619], ["Mo", "2i", 0.3739, 0.236, 0.363], ["O", "2i", -0.0029, 0.2552, 0.6717], ["O", "2i", 0.0875, 0.5762, 0.6473], ["O", "2i", 0.1383, 0.5231, 0.1643], ["O", "2i", 0.1585, 0.813, 0.919], ["O", "2i", 0.1364, 0.9489, 0.6442], ["O", "2i", 0.2149, 0.2196, 0.9536], ["O", "2i", 0.1769, 0.0208, 0.2416], ["O", "2i", 0.2707, 0.3497, 0.4711], ["O", "2i", 0.3178, 0.5467, 0.9204], ["O", "2i", 0.4245, 0.8168, 0.535], ["O", "2i", 0.4471, 0.3454, 0.2549], ["O", "2i", 0.4451, 0.2823, 0.7729]], "relaxed_in": "r²SCAN+U (U = 2.5 eV on Fe and 2.7 eV on Mo)", "starting_structure": "a calculated one from the Materials Project"}, "values": {"sites": {"Ca1": {"Vzz_1e21_V_per_m2": 4.64, "asymmetry": 0.69, "isotope": "43Ca", "quadrupole_coupling_size_MHz": 4.58, "highest_NQR_line_MHz": 0.931}, "Ca2": {"Vzz_1e21_V_per_m2": -4.39, "asymmetry": 0.05, "isotope": "43Ca", "quadrupole_coupling_size_MHz": 4.33, "highest_NQR_line_MHz": 0.928}, "Fe1": {"Vzz_1e21_V_per_m2": 13.3, "asymmetry": 0.74}, "Fe2": {"Vzz_1e21_V_per_m2": 12.6, "asymmetry": 0.21}, "Mo1": {"Vzz_1e21_V_per_m2": 7.4, "asymmetry": 0.65, "isotope": "95Mo", "quadrupole_coupling_size_MHz": 3.93, "highest_NQR_line_MHz": 1.1}, "Mo2": {"Vzz_1e21_V_per_m2": -6.09, "asymmetry": 0.91, "isotope": "95Mo", "quadrupole_coupling_size_MHz": 3.24, "highest_NQR_line_MHz": 0.869}, "Mo3": {"Vzz_1e21_V_per_m2": 9.41, "asymmetry": 0.27, "isotope": "95Mo", "quadrupole_coupling_size_MHz": 5.01, "highest_NQR_line_MHz": 1.48}, "O1": {"Vzz_1e21_V_per_m2": -4.74, "asymmetry": 0.97, "isotope": "17O", "quadrupole_coupling_size_MHz": 2.93, "highest_NQR_line_MHz": 0.78}, "O2": {"Vzz_1e21_V_per_m2": 3.6, "asymmetry": 0.55, "Vzz_axis": "towards a neighbouring Mo", "isotope": "17O", "quadrupole_coupling_size_MHz": 2.23, "highest_NQR_line_MHz": 0.635}, "O3": {"Vzz_1e21_V_per_m2": 3.09, "asymmetry": 0.29, "Vzz_axis": "towards a neighbouring Mo", "isotope": "17O", "quadrupole_coupling_size_MHz": 1.91, "highest_NQR_line_MHz": 0.564}, "O4": {"Vzz_1e21_V_per_m2": 0.93, "asymmetry": 0.74, "Vzz_axis": "towards a neighbouring Mo", "isotope": "17O", "quadrupole_coupling_size_MHz": 0.576, "highest_NQR_line_MHz": 0.159}, "O5": {"Vzz_1e21_V_per_m2": -3.7, "asymmetry": 0.74, "Vzz_axis": "at 82° to its shortest bond (to Mo)", "isotope": "17O", "quadrupole_coupling_size_MHz": 2.29, "highest_NQR_line_MHz": 0.632}, "O6": {"Vzz_1e21_V_per_m2": 3.84, "asymmetry": 0.69, "Vzz_axis": "at 21° to its shortest bond (to Mo)", "isotope": "17O", "quadrupole_coupling_size_MHz": 2.38, "highest_NQR_line_MHz": 0.661}, "O7": {"Vzz_1e21_V_per_m2": 2.8, "asymmetry": 0.51, "Vzz_axis": "towards a neighbouring Mo", "isotope": "17O", "quadrupole_coupling_size_MHz": 1.74, "highest_NQR_line_MHz": 0.498}, "O8": {"Vzz_1e21_V_per_m2": 2.65, "asymmetry": 0.95, "Vzz_axis": "at 37° to its shortest bond (to Mo)", "isotope": "17O", "quadrupole_coupling_size_MHz": 1.64, "highest_NQR_line_MHz": 0.438}, "O9": {"Vzz_1e21_V_per_m2": 3.64, "asymmetry": 0.69, "Vzz_axis": "towards a neighbouring Mo", "isotope": "17O", "quadrupole_coupling_size_MHz": 2.25, "highest_NQR_line_MHz": 0.627}, "O10": {"Vzz_1e21_V_per_m2": -2.54, "asymmetry": 0.52, "Vzz_axis": "at 89° to its shortest bond (to Mo)", "isotope": "17O", "quadrupole_coupling_size_MHz": 1.57, "highest_NQR_line_MHz": 0.45}, "O11": {"Vzz_1e21_V_per_m2": 2.72, "asymmetry": 0.81, "Vzz_axis": "at 21° to its shortest bond (to Mo)", "isotope": "17O", "quadrupole_coupling_size_MHz": 1.68, "highest_NQR_line_MHz": 0.459}, "O12": {"Vzz_1e21_V_per_m2": 4.62, "asymmetry": 0.72, "Vzz_axis": "at 15° to its shortest bond (to Mo)", "isotope": "17O", "quadrupole_coupling_size_MHz": 2.86, "highest_NQR_line_MHz": 0.792}}}, "ground_state": {"method": "r²SCAN+U", "program": "dft", "energy_above_hull_meV_per_atom": 121, "magnetic_order": "ferrimagnetic", "kind_of_order_is_decided_in_this_method": false}, "notes_on_the_results": {"notes": ["By Löwdin's projections, O1's p orbital along the axis of Vzz holds 1.77 electrons, and the two across it 1.65 each on average; O12's p orbital along the axis of Vzz holds 1.58 electrons, and the two across it 1.73 each on average; O6's p orbital along the axis of Vzz holds 1.59 electrons, and the two across it 1.71 each on average. These counts move charge from anions to cations, so they compare only between sites with like neighbours, and to about 0.03 electron. In our tests an imbalance of under 0.2 electron followed the gradient poorly.", "Where the asymmetry is near 1, Vzz's sign and axis say little.", "The remaining notes are on the crystal's structure and ground state.", "The crystal's relaxation moved far from the starting structure.", "Started from a learned potential's guess instead, DFT relaxes the crystal into another form, with space group P-1 and 14.98 Å³ per atom, which is 3 meV per atom lower.", "The magnetic order is undecided, since the lowest states are too close to rank with confidence.", "The gap depends on the order: in r²SCAN+U and on the same k-points, another state, with opposed spins and no net moment, has a gap that is 0.06 eV wider.", "The electrons with a U may settle in several states, and this is the lowest that a search found in this cell."]}, "run_times": {"this_property": ["r²SCAN+U single point with electric field gradients (37 atoms, 96 k-points, spin-polarised): 4.1 min on 16 vCPUs (Intel Xeon).", "r²SCAN+U single point (37 atoms, 96 k-points, spin-polarised): 5.3 min on 16 vCPUs (Intel Xeon).", "Together these used 2.5 vCPU-hours."]}}